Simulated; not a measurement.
{"material": "amorphous SiO₂/largely crystalline HfO₂ with an oxide layer of 75% Tm and 25% In", "family": "dipole layers between amorphous silica and largely crystalline hafnia", "design": {"dopant": "Tm", "codopant": "In", "share": 25}, "added_cations_1e14_per_cm2": {"In": 1.81, "Tm": 5.44}, "method": "Learned potentials made this structure. NEP89 quenched the two films, and PET-MAD relaxed them, and then, with every mass set to 25 u, melted the middle of the stack at 5000 K, held it at 3200 K for 4.5 ps, cooled it to 1400 K in 9 ps and then to 100 K, and relaxed it. r²SCAN in our DFT code at 500 eV (PAW, Γ point, dipole correction) then relaxed it for up to 12 steps, towards 0.12 eV/Å. Atoms tagged 0 stayed where the potentials put them, and those tagged 2 moved as one body. The undoped stacks' and crystalline oxides' values were calculated beforehand in our DFT code, with the same PAW files. A threshold shift is the vacuum step of a blank, which is the same stack with a layer of HfO₂, less this stack's. The learned potential is poor for open 4f shells, so it melted Lu in place of Tm, and only the DFT relaxation tells the two apart. There Tm is trivalent, with its 4f electrons held in the core, so their levels are left out of the gap.", "check_against_measurements": "This method missed its check: for six elements, differences between mean shifts were 0.32 V off, where 0.25 was allowed and predicting no change gives 0.44. That supports a large change's direction, and not its size. The other quantities are unchecked. No measured shift was compared for In. No measured shift was compared for Tm.", "limits": "There is no silicon channel, gate metal or fixed charge, and the layer was put at the interface by hand. The potentials have no explicit long-range electrostatics. PET-MAD's energies favour large dipoles more than r²SCAN's do, so it probably exaggerates differences between layers. The slab's free faces can set its gap. The melt's height is fixed by an assumed volume for each oxide, which the added thickness mostly repeats.", "note": "This is one small glass. Its step scatters from glass to glass by 0.6 to 1.2 V, depending on the layer, so only the mean of many is a prediction. A state's shares are as our DFT code divides it among the atoms, and another division would give other shares.", "caution": "Some of these results are doubtful; see the notes after them.", "zero_of_the_shifts": "The blank only adds HfO₂ to HfO₂, which should shift nothing, yet its vacuum step lies 0.26 ± 0.05 V from that of the stack with no layer, for an unknown cause. So the zero of these shifts is unsure by about that much, and those from the blank were mostly more negative than the measured ones. This layer's mean shift is negative from the blank and positive from the stack with no layer, so the calculation doesn't show which way it moves a threshold.", "threshold_shift_of_all_cells_V": {"mean": -0.171, "standard_error": 0.075, "cells": 128, "mean_from_the_stack_with_no_layer": 0.094}, "r2SCAN": {"vacuum_step_hafnia_less_silica_eV": -1.027, "slab_gap_eV": 3.169, "highest_filled_state_shares": {"O": 0.94, "Si": 0.0, "Hf": 0.04, "Tm": 0.02, "In": 0.0}, "lowest_empty_state_shares": {"O": 0.55, "Si": 0.04, "Hf": 0.02, "Tm": 0.05, "In": 0.34}, "threshold_shift_V": 0.059, "largest_force_left_eV_per_angstrom": 0.038, "dopants": {"In": {"effective_coordination_number": 4.28, "oxygen_bond_angstrom": 2.087, "share_of_its_oxygens_on_Si": 0.5, "share_of_its_oxygens_on_Hf": 0.38}, "Tm": {"effective_coordination_number": 5.19, "oxygen_bond_angstrom": 2.213, "share_of_its_oxygens_on_Si": 0.44, "share_of_its_oxygens_on_Hf": 0.59}}, "Si_O_Si_bridges": 39, "oxygens_on_one_Si": 18, "O_O_bonds": 0}, "structure_from_the_learned_potentials": {"cell_angstrom": [10.5, 10.5, 29.0], "elements": "O O O Si O O Si O O Si Si Si O O Si Si O Si O Si O Si Si Si O O Si O Si O O O Si Si O O Si O O Si O O Si O O O O O O O O O O Si O Si Si O O Si O O O O O O O O Si O O O O Hf Hf O O O O O O O O Hf Hf O O Hf O O O Hf O O O O Hf Hf O O O O Hf O Hf O O O Hf O Hf Hf O O O O O Hf Hf Hf O O O Hf Hf O O Hf O Hf O O O Hf O Hf O O O O Hf O Hf O Tm O Tm Tm O O O O Tm O O O Tm O O In O In Tm O", "tags": "01101111001111000100001000001101110101111011110100001100111001111000101021211221222121121211111111222211122221221211122112212211122222112112221111111111111111111111", "positions_angstrom": [[9.99, 1.163, 5.276], [7.049, 0.743, 10.978], [4.201, 6.83, 15.599], [6.334, 0.602, 7.066], [10.274, 8.197, 9.235], [2.228, 0.47, 18.166], [8.057, 3.882, 11.993], [0.325, 9.305, 11.566], [8.33, 4.993, 7.769], [7.31, 4.896, 9.033], [1.246, 2.741, 8.647], [3.586, 7.749, 9.168], [6.417, 8.852, 10.386], [9.703, 4.279, 12.05], [10.016, 8.405, 7.657], [2.273, 7.023, 6.886], [2.165, 5.665, 5.988], [3.358, 7.898, 14.742], [5.89, 4.426, 8.352], [10.462, 2.546, 6.066], [2.137, 4.033, 8.058], [7.879, 7.685, 5.843], [2.865, 3.979, 13.376], [8.198, 4.75, 6.152], [9.816, 9.944, 7.156], [5.176, 10.099, 6.514], [4.969, 8.501, 6.736], [7.59, 0.715, 6.048], [7.181, 0.952, 12.597], [7.138, 6.406, 9.605], [8.616, 7.689, 7.281], [4.239, 4.765, 13.294], [10.197, 7.973, 10.826], [7.093, 7.461, 10.837], [2.608, 6.528, 8.411], [7.697, 4.006, 10.378], [9.007, 10.452, 5.831], [1.981, 7.42, 13.996], [1.771, 4.361, 12.145], [6.266, 10.363, 9.894], [0.51, 3.404, 9.916], [3.49, 7.952, 6.292], [5.772, 10.042, 18.108], [8.658, 7.76, 11.283], [2.895, 2.311, 13.317], [7.944, 7.145, 17.664], [8.546, 9.016, 5.079], [6.291, 6.935, 12.085], [6.987, 0.029, 8.431], [0.841, 7.789, 6.936], [8.214, 6.169, 5.309], [1.482, 3.083, 5.705], [2.72, 9.24, 9.343], [1.918, 1.178, 12.655], [6.249, 7.796, 5.998], [5.566, 3.624, 6.954], [0.532, 3.503, 11.504], [4.737, 0.781, 17.892], [2.226, 1.468, 9.121], [2.477, 4.132, 6.473], [10.492, 2.224, 7.648], [7.97, 2.382, 12.597], [3.751, 7.31, 10.673], [4.7, 0.4, 9.763], [4.255, 8.298, 13.402], [5.664, 2.043, 7.266], [4.088, 3.887, 6.325], [4.992, 8.235, 8.325], [3.087, 0.266, 9.847], [6.736, 4.058, 5.905], [0.673, 6.868, 11.526], [9.41, 3.754, 5.722], [3.57, 0.412, 21.907], [8.604, 0.528, 19.845], [2.158, 5.669, 22.392], [9.753, 7.653, 14.324], [2.406, 9.283, 20.266], [8.779, 2.17, 23.871], [8.781, 9.166, 23.872], [0.546, 5.994, 16.686], [1.043, 0.419, 22.106], [6.294, 3.92, 22.107], [0.721, 9.17, 23.918], [8.756, 3.94, 19.696], [10.075, 0.418, 23.499], [0.651, 9.214, 16.53], [5.197, 6.782, 18.586], [2.159, 9.168, 22.392], [2.488, 7.65, 18.306], [8.78, 5.67, 23.874], [2.213, 2.111, 20.173], [0.697, 4.018, 16.177], [7.44, 4.031, 18.199], [0.649, 1.973, 12.034], [2.786, 5.716, 20.193], [9.728, 4.396, 14.948], [1.168, 9.22, 18.516], [6.096, 2.49, 18.314], [8.822, 7.413, 21.914], [3.529, 9.166, 23.865], [8.823, 0.414, 21.915], [0.72, 2.17, 23.919], [0.784, 2.058, 18.553], [4.98, 9.375, 19.431], [5.852, 6.016, 13.761], [6.295, 0.421, 22.106], [3.569, 3.916, 21.908], [1.041, 3.919, 22.104], [4.822, 7.419, 23.493], [9.952, 2.276, 20.021], [7.41, 9.17, 22.399], [2.157, 2.17, 22.391], [5.927, 9.087, 16.837], [5.968, 2.169, 23.92], [1.853, 3.905, 18.315], [6.459, 5.274, 15.679], [9.861, 3.412, 17.685], [4.822, 0.418, 23.492], [10.075, 3.918, 23.498], [6.048, 6.924, 16.761], [4.755, 2.162, 20.066], [1.044, 7.418, 22.105], [6.296, 7.42, 22.108], [3.476, 3.777, 19.683], [4.822, 3.918, 23.493], [5.969, 5.668, 23.921], [7.944, 9.094, 20.269], [3.865, 7.552, 19.728], [3.456, 9.402, 15.464], [7.409, 2.17, 22.398], [3.527, 2.167, 23.862], [3.529, 5.67, 23.863], [0.722, 5.668, 23.918], [10.074, 7.418, 23.498], [1.121, 2.008, 16.356], [8.529, 7.196, 19.683], [3.571, 7.414, 21.907], [4.667, 3.881, 18.192], [10.203, 0.169, 18.717], [8.82, 3.917, 21.915], [7.41, 5.67, 22.4], [5.969, 9.171, 23.92], [3.643, 0.553, 19.727], [7.489, 5.627, 20.334], [1.164, 5.96, 18.712], [7.458, 2.243, 20.201], [2.485, 8.277, 11.985], [9.724, 7.603, 16.455], [6.615, 7.667, 14.808], [9.942, 5.569, 19.799], [1.321, 0.133, 13.769], [7.125, 0.347, 18.484], [7.88, 3.793, 16.113], [1.954, 4.481, 14.627], [7.316, 4.784, 13.076], [2.692, 0.265, 11.488], [0.323, 5.935, 13.565], [5.784, 0.76, 13.346], [6.694, 2.194, 16.455], [9.894, 9.483, 13.399], [8.086, 10.34, 13.425], [1.947, 0.226, 15.857], [5.692, 9.573, 14.599], [10.276, 7.824, 18.744]]}, "structure_after_r2SCAN": {"cell_angstrom": [10.5, 10.5, 29.0], "elements": "O O O Si O O Si O O Si Si Si O O Si Si O Si O Si O Si Si Si O O Si O Si O O O Si Si O O Si O O Si O O Si O O O O O O O O O O Si O Si Si O O Si O O O O O O O O Si O O O O Hf Hf O O O O O O O O Hf Hf O O Hf O O O Hf O O O O Hf Hf O O O O Hf O Hf O O O Hf O Hf Hf O O O O O Hf Hf Hf O O O Hf Hf O O Hf O Hf O O O Hf O Hf O O O O Hf O Hf O Tm O Tm Tm O O O O Tm O O O Tm O O In O In Tm O", "tags": "01101111001111000100001000001101110101111011110100001100111001111000101021211221222121121211111111222211122221221211122112212211122222112112221111111111111111111111", "positions_angstrom": [[9.99, 1.163, 5.276], [7.101, 0.769, 10.932], [4.154, 6.853, 15.403], [6.334, 0.602, 7.066], [10.26, 8.216, 9.222], [1.999, 0.562, 17.969], [8.079, 3.898, 11.957], [0.26, 9.351, 11.508], [8.33, 4.993, 7.769], [7.31, 4.896, 9.033], [1.251, 2.738, 8.624], [3.591, 7.741, 9.159], [6.404, 8.875, 10.373], [9.712, 4.31, 11.977], [10.016, 8.405, 7.657], [2.273, 7.023, 6.886], [2.165, 5.665, 5.988], [3.288, 7.972, 14.637], [5.89, 4.426, 8.352], [10.462, 2.546, 6.066], [2.137, 4.033, 8.058], [7.879, 7.685, 5.843], [2.861, 3.991, 13.291], [8.198, 4.75, 6.152], [9.816, 9.944, 7.156], [5.176, 10.099, 6.514], [4.969, 8.501, 6.736], [7.59, 0.715, 6.048], [7.186, 0.987, 12.55], [7.112, 6.409, 9.575], [8.616, 7.689, 7.281], [4.242, 4.757, 13.2], [10.153, 7.999, 10.806], [7.064, 7.47, 10.798], [2.608, 6.528, 8.411], [7.702, 3.996, 10.349], [9.007, 10.452, 5.831], [1.932, 7.471, 13.891], [1.796, 4.365, 12.042], [6.273, 10.384, 9.888], [0.493, 3.405, 9.869], [3.49, 7.952, 6.292], [5.543, 10.098, 17.933], [8.621, 7.75, 11.243], [2.903, 2.323, 13.248], [7.754, 7.184, 17.518], [8.546, 9.016, 5.079], [6.222, 6.958, 12.024], [6.987, 0.029, 8.431], [0.841, 7.789, 6.936], [8.214, 6.169, 5.309], [1.482, 3.083, 5.705], [2.735, 9.244, 9.329], [1.918, 1.211, 12.578], [6.249, 7.796, 5.998], [5.566, 3.624, 6.954], [0.533, 3.524, 11.449], [4.496, 0.815, 17.654], [2.247, 1.475, 9.059], [2.477, 4.132, 6.473], [10.492, 2.224, 7.648], [7.987, 2.407, 12.579], [3.742, 7.309, 10.66], [4.713, 0.422, 9.738], [4.164, 8.467, 13.316], [5.664, 2.043, 7.266], [4.088, 3.887, 6.325], [4.992, 8.235, 8.325], [3.103, 0.283, 9.794], [6.736, 4.058, 5.905], [0.653, 6.906, 11.468], [9.41, 3.754, 5.722], [3.309, 0.516, 21.674], [8.356, 0.628, 19.625], [1.897, 5.773, 22.158], [9.672, 7.678, 14.123], [2.15, 9.376, 20.034], [8.517, 2.274, 23.638], [8.519, 9.27, 23.639], [0.318, 6.069, 16.416], [0.782, 0.524, 21.873], [6.033, 4.025, 21.874], [0.46, 9.274, 23.685], [8.497, 4.037, 19.473], [9.813, 0.523, 23.266], [0.415, 9.326, 16.296], [4.968, 6.841, 18.446], [1.898, 9.273, 22.159], [2.261, 7.743, 18.064], [8.518, 5.775, 23.641], [1.969, 2.213, 19.945], [0.588, 4.045, 15.983], [7.209, 4.084, 17.955], [0.633, 1.998, 11.992], [2.536, 5.81, 19.955], [9.658, 4.376, 14.723], [0.931, 9.304, 18.277], [5.856, 2.57, 18.064], [8.561, 7.518, 21.681], [3.268, 9.271, 23.632], [8.561, 0.519, 21.682], [0.459, 2.274, 23.686], [0.528, 2.13, 18.353], [4.747, 9.461, 19.261], [5.822, 6.013, 13.684], [6.034, 0.526, 21.873], [3.308, 4.02, 21.675], [0.78, 4.023, 21.87], [4.561, 7.523, 23.26], [9.693, 2.377, 19.806], [7.149, 9.274, 22.166], [1.896, 2.274, 22.158], [5.778, 9.093, 16.72], [5.707, 2.274, 23.687], [1.624, 3.984, 18.074], [6.386, 5.297, 15.566], [9.645, 3.471, 17.442], [4.56, 0.522, 23.259], [9.813, 4.023, 23.264], [5.897, 6.925, 16.655], [4.508, 2.255, 19.816], [0.782, 7.522, 21.872], [6.034, 7.525, 21.875], [3.241, 3.874, 19.432], [4.561, 4.023, 23.259], [5.708, 5.773, 23.687], [7.707, 9.196, 20.044], [3.607, 7.644, 19.514], [3.348, 9.404, 15.46], [7.148, 2.274, 22.165], [3.266, 2.271, 23.629], [3.268, 5.774, 23.63], [0.461, 5.772, 23.685], [9.813, 7.522, 23.264], [0.911, 2.036, 16.155], [8.326, 7.289, 19.496], [3.31, 7.519, 21.674], [4.42, 3.956, 17.926], [9.977, 0.252, 18.539], [8.558, 4.022, 21.682], [7.148, 5.774, 22.167], [5.707, 9.276, 23.686], [3.403, 0.641, 19.514], [7.246, 5.725, 20.098], [0.92, 6.049, 18.465], [7.2, 2.343, 19.978], [2.44, 8.351, 11.889], [9.469, 7.682, 16.231], [6.588, 7.692, 14.728], [9.708, 5.648, 19.584], [1.342, 0.137, 13.66], [6.881, 0.44, 18.275], [7.796, 3.767, 15.886], [1.934, 4.505, 14.524], [7.313, 4.81, 13.009], [2.679, 0.304, 11.415], [0.299, 5.982, 13.483], [5.757, 0.806, 13.226], [6.506, 2.216, 16.235], [9.904, 9.565, 13.371], [8.069, 10.389, 13.413], [1.879, 0.293, 15.74], [5.666, 9.611, 14.492], [10.057, 7.908, 18.525]]}, "notes_on_the_results": {"known_limit": "Where our DFT code holds a lanthanide's 4f shell in the core, it uses pslibrary's PAW files with an added f projector. That projector was set by agreement with VASP, so a repeat in VASP isn't wholly independent. "}, "run_times": ["melt and quench of 2 cells with the learned potential PET-MAD, 64 runs (164 atoms): 2,062 to 6,628 s each on 4 vCPUs (AMD EPYC, Intel Xeon).", "r²SCAN relaxation in our DFT code, 128 runs (164 atoms): 166 to 1,168 s each on 16 vCPUs (AMD EPYC, Intel Xeon).", "HSE06 single point in our DFT code, 4 runs (164 atoms): 522 to 1,091 s each on 16 vCPUs (AMD EPYC, Intel Xeon)."]}